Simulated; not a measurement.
{"formula": "MnSb2S4", "space_group": "Pnma", "property": "relaxed structure and formation energy", "method": {"name": "r²SCAN", "program": "dft", "known_error": "On compounds other than oxides and halides in our tests, it missed measured formation enthalpies by 0.06 eV per atom and volumes by 1.6% on average. Its competing phases and elements may have used any of our builds. Put on one zero, their energies agreed within 0.13 meV per atom in nine of ten, but about one magnetic run in fifty ended in another state."}, "notes": ["A learned potential took the relaxation's first steps, and DFT finished it. No distortion of lower symmetry was looked for, except any that an order of spins or orbitals brings, so the crystal may be unstable against one.", "The values with spin–orbit coupling rest on a further run, with no atom moved and the spins started along c. All the others leave it out.", "The hull is built from a list of measured and predicted phases of these elements, in the same method. Most of those were relaxed by a learned potential and then loosely by DFT, which in a few left the potential's cell as it was.", "In our tests the cohesive energies of 22 transition metals missed by 0.4 eV per atom on average, and a compound carries its elements' errors in proportion.", "A label such as Sb1 counts that element's sites, in the structure's order.", "A real form can lie above another if it is made at high pressure or temperature. DFT can also misrank two forms, as r²SCAN puts rutile above anatase, and hcp Co above bcc.", "A non-collinear magnetic order, of which none was calculated, may be lower.", "Its gap is called direct or indirect in the zone of the magnetic cell, which is twice as large as the crystal's primitive cell and folds its bands.", "r²SCAN can choose the wrong magnetic order, or give one to a crystal that really has none."], "caution": "Some of these results are doubtful; see the notes after them.", "values": {"formation_energy_eV_per_atom": -0.525, "energy_above_hull_meV_per_atom": 12, "cohesive_energy_eV_per_atom": 3.4, "band_gap_eV": 1.03, "gap_is_direct": false, "least_direct_gap_eV": 1.18, "density_g_per_cm3": 4.38, "volume_Å3_per_atom": 23.13, "magnetic_order": "antiferromagnetic", "kind_of_order_is_decided_in_this_method": true, "net_moment_μB_per_formula_unit": 0.0, "formation_energy_with_spin_orbit_eV_per_atom": -0.518, "band_gap_with_spin_orbit_eV": 1.0, "dimensions_of_bonding": 3, "is_polar": false, "nearest_neighbours_Å": {"Sb–S": 2.42, "Mn–S": 2.53}, "neighbours": {"Mn": "6 S (1 at 2.53, 3 at 2.54 and 2 at 2.69 Å) [MnS₆ octahedron, angles 84 to 97°]", "Sb1": "5 S (1 at 2.42, 2 at 2.53 and 2 at 3.30 Å) [SbS₃ trigonal pyramid; 1 more S at 3.61 Å]", "Sb2": "5 S (1 at 2.49, 2 at 2.62 and 2 at 2.94 Å)", "S1": "2 Sb at 2.53 Å and 1 Mn at 2.54 Å", "S2": "1 Sb at 2.42 Å and 2 Mn at 2.54 Å", "S3": "1 Mn at 2.53 Å and 4 Sb (2 at 2.62 and 2 at 3.30 Å)", "S4": "3 Sb (1 at 2.49 and 2 at 2.94 Å) and 2 Mn at 2.69 Å"}, "shortest_distances_of_other_pairs_Å": {"Mn–Sb": 3.78, "Mn–Mn": 3.81, "Sb–Sb": 3.81}, "lowest_mixture_of_other_formulas": [{"formula": "Sb2S3", "space_group": "Pnma", "share_of_atoms": 0.714, "formation_energy_eV_per_atom": -0.304, "structure_is_from": "the Materials Project"}, {"formula": "MnS", "space_group": "F-43m", "share_of_atoms": 0.286, "formation_energy_eV_per_atom": -1.12, "structure_is_from": "the Materials Project"}], "energy_above_that_mixture_meV_per_atom": 12}, "measured": ["Measured at an unlisted temperature: a = 11.459 Å, b = 3.823 Å and c = 14.351 Å (Zeitschrift für Kristallographie 185, 31, 1989; COD 9011491). The relaxed volume is 3.0% larger. In the measured cell, the relaxed fractional coordinates put every atom within 0.12 Å of its measured place.", "Measured on MnSb2S4 (phase not stated): band gap 1.0 eV (600 to 750 K, thermal gap, electrical conductivity).", "Measured: density 4.512 g/cm³ (single crystal, 295 K, X-ray density, single-crystal X-ray diffraction).", "Measured: volume 22.45 Å³/atom (diffraction)."], "structure": {"cell": {"a": 11.601, "b": 3.811, "c": 14.648}, "sites": [["Mn", "4c", 0.1838, 0.25, 0.1644], ["Sb", "4c", 0.0412, 0.25, 0.6183], ["Sb", "4c", 0.3583, 0.25, 0.4433], ["S", "4c", 0.0744, 0.25, 0.3149], ["S", "4c", 0.1964, 0.25, 0.7284], ["S", "4c", 0.2735, 0.25, 0.007], ["S", "4c", 0.4547, 0.25, 0.5948]], "relaxed_in": "r²SCAN", "before_relaxation": {"source": "a measured one from the Crystallography Open Database", "space_group": "Pnma", "cell": {"a": 11.459, "b": 3.823, "c": 14.351}, "sites": [["Mn", "4c", 0.184, 0.25, 0.167], ["Sb", "4c", 0.0411, 0.25, 0.6141], ["Sb", "4c", 0.3561, 0.25, 0.441], ["S", "4c", 0.0783, 0.25, 0.3223], ["S", "4c", 0.19, 0.25, 0.7334], ["S", "4c", 0.2773, 0.25, 0.0055], ["S", "4c", 0.4548, 0.25, 0.5952]]}}, "notes_on_the_results": {"notes": ["Through its 6 S, Mn shares edges with 2 Mn and 5 Sb, and corners with 4 Sb. Through its 5 S, Sb1 shares edges with 2 Mn and 3 Sb, and corners with 2 Mn and 2 Sb (Sb–S–Sb 168°). Through its 5 S, Sb2 shares edges with 3 Mn and 5 Sb, and corners with 2 Mn and 2 Sb (Sb–S–Sb 168°).", "The strongest bonds, judged by their lengths, form a three-dimensional network, which would be layers without the Sb–S bonds of 2.94 Å or more.", "The formation energy is relative to antiferromagnetic δ-Mn (lower in r²SCAN than its usual form), rhombohedral Sb and orthorhombic S₈.", "Another structure of this formula, one from the Materials Project in space group C2/m, lies 9 meV per atom below the crystal. That structure has a formation energy of −0.534 eV per atom and 24.8 Å³ per atom, and is listed with 14 atoms in its primitive cell. On its own mesh of k-points, that structure's gap is 1.3 eV in r²SCAN (a full calculation may find another magnetic order, and a gap that differs by about 1 eV).", "The MnS in the mixture lies 45 meV per atom below its usual form, which is in space group Fm-3m (COD 9008675).", "The relaxed crystal is itself among the listed phases, one from the Materials Project, and the Materials Project or the COD lists a sample in its space group.", "Without a U, the gap in r²SCAN of a compound with moments on an open d shell can be several times too narrow."]}, "run_times": {"relaxation_and_ground_state": ["The learned potential PET-OMat, first guess at the structure, which DFT may not use (28 atoms): 10 s on 4 vCPUs (Intel Xeon).", "r²SCAN single point (28 atoms, 20 k-points, spin-polarised): 57 s on 4 vCPUs (AMD EPYC).", "r²SCAN single point, 12 runs (spin-polarised): from 15 s (28 atoms, 32 k-points, light settings) to 31 s (56 atoms, 20 k-points, light settings) on 16 vCPUs (AMD EPYC), summing to 4.4 min.", "r²SCAN relaxation, 6 runs (spin-polarised): from 26 s (28 atoms, 90 k-points, 2 steps) to 99 s (56 atoms, 10 k-points, 8 steps) on 16 vCPUs (AMD EPYC), summing to 6.2 min.", "r²SCAN single point with band energies, 4 runs (56 atoms, spin-polarised): from 33 s (6 k-points, bands at 13 k-points) to 3.6 min (45 k-points, bands at 45 k-points) on 16 vCPUs (AMD EPYC), summing to 9.1 min.", "r²SCAN+SOC single point with band energies (56 atoms, 6 k-points, bands at 13 k-points): 28 min on 16 vCPUs (AMD EPYC).", "Together these used 13 vCPU-hours."]}}